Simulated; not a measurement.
{"formula": "Sr3Rh4Sn4", "space_group": "I-43m", "property": "relaxed structure and formation energy", "method": {"name": "r²SCAN", "program": "dft", "known_error": "On alloys and other crystals with few anions or none in our tests, it missed measured formation enthalpies by 0.05 eV per atom and volumes by 1.5% on average. Its competing phases and elements may have used any of our builds. Put on one zero, their energies agreed within 0.13 meV per atom in nine of ten, but about one magnetic run in fifty ended in another state."}, "notes": ["A learned potential took the relaxation's first steps, and DFT finished it. No distortion of lower symmetry was looked for, except any that an order of spins or orbitals brings, so the crystal may be unstable against one.", "The values with spin–orbit coupling rest on a further run, with no atom moved. All the others leave it out.", "The hull is built from a list of measured and predicted phases of these elements, in the same method. Most of those were relaxed by a learned potential and then loosely by DFT, which in a few left the potential's cell as it was.", "In our tests the cohesive energies of 22 transition metals missed by 0.4 eV per atom on average, and a compound carries its elements' errors in proportion.", "The states at the Fermi level are averaged over about 0.1 eV.", "The formation energy is relative to fcc Sr (ferromagnetic in r²SCAN, unlike the real metal; the moments lower that metal by about 8 meV per Sr atom), fcc Rh and grey Sn.", "Our list of phases has no other structure of this formula, so none was compared.", "r²SCAN puts grey tin, the reference for Sn, about 0.1 eV per atom too far below white tin, the metal (against the real difference in Mehl et al., arXiv:2010.07168). So a metal's formation energy can be about 0.1 eV too high for each Sn atom, as our fit to measured intermetallics also finds, with a wide scatter. That changes its energy above the hull only where elemental Sn is a competing phase."], "values": {"formation_energy_eV_per_atom": -0.705, "energy_above_hull_meV_per_atom": 0, "cohesive_energy_eV_per_atom": 4.36, "band_gap_eV": 0.0, "states_at_fermi_level_per_eV_per_atom": 0.45, "unenhanced_sommerfeld_coefficient_mJ_per_K2_per_mol_of_atoms": 1.05, "density_g_per_cm3": 7.15, "volume_Å3_per_atom": 24.25, "magnetic_order": "none", "formation_energy_with_spin_orbit_eV_per_atom": -0.703, "band_gap_with_spin_orbit_eV": 0.0, "states_at_fermi_level_with_spin_orbit_per_eV_per_atom": 0.45, "dimensions_of_bonding": 3, "is_polar": false, "nearest_neighbours_Å": {"Rh–Sn": 2.57, "Sr–Sn": 3.33}, "neighbours": {"Sr": "8 Sn (4 at 3.33 and 4 at 3.87 Å), 4 Rh at 3.36 Å and 4 Sr at 4.06 Å", "Rh": "4 Sn (1 at 2.57 and 3 at 2.67 Å), 3 Rh at 2.91 Å and 3 Sr at 3.36 Å", "Sn": "4 Rh (1 at 2.57 and 3 at 2.67 Å) and 6 Sr (3 at 3.33 and 3 at 3.87 Å)"}, "lowest_mixture_of_other_formulas": [{"formula": "SrRh2Sn2", "space_group": "P4/nmm", "share_of_atoms": 0.682, "formation_energy_eV_per_atom": -0.679, "structure_is_from": "OQMD"}, {"formula": "Sr3Rh2Sn2", "space_group": "Pbcm", "share_of_atoms": 0.318, "formation_energy_eV_per_atom": -0.683, "structure_is_from": "Alexandria"}], "energy_above_that_mixture_meV_per_atom": -24}, "structure": {"cell": {"a": 8.111}, "sites": [["Sr", "6b", 0, 0.5, 0.5], ["Rh", "8c", 0.1267, 0.1267, 0.1267], ["Sn", "8c", 0.3097, 0.3097, 0.3097]], "relaxed_in": "r²SCAN", "before_relaxation": {"source": "a calculated one, made by putting other elements into a structure from the Materials Project or the Crystallography Open Database and relaxing it with the learned potential PET-OMat", "space_group": "I-43m", "cell": {"a": 8.17}, "sites": [["Sr", "6b", 0, 0.5, 0.5], ["Rh", "8c", 0.1273, 0.1273, 0.1273], ["Sn", "8c", 0.3097, 0.3097, 0.3097]]}}, "notes_on_the_results": {"notes": ["The relaxed crystal is itself among the listed phases, one built by analogy with a form of Sr₃Ir₄Sn₄.", "No lower state came from starting with parallel spins."]}, "run_times": {"relaxation_and_ground_state": ["The learned potential PET-MAD, first guess at the structure, which DFT may not use (11 atoms): 8 s on 4 vCPUs (AMD EPYC).", "r²SCAN single point, 5 runs (11 atoms): from 9 s (5×5×5 k-mesh, light settings) to 15 s (7×7×7 k-mesh) on 4 vCPUs (AMD EPYC), summing to 67 s.", "r²SCAN relaxation (11 atoms, 6×6×6 k-mesh, 5 steps): 11 s on 16 vCPUs (AMD EPYC).", "r²SCAN single point with band energies (11 atoms, 6×6×6 k-mesh, bands at 50 k-points): 25 s on 4 vCPUs (AMD EPYC).", "r²SCAN single point with density of states (11 atoms, 4×4×4 k-mesh, 8×8×8 k-mesh for the density of states): 20 s on 4 vCPUs (AMD EPYC).", "r²SCAN+SOC single point with density of states (11 atoms, 4×4×4 k-mesh, 8×8×8 k-mesh for the density of states): 18 s on 16 vCPUs (AMD EPYC).", "Together these used 16 vCPU-minutes."]}}